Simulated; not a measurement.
{"formula": "Ag2O3", "space_group": "Fdd2", "property": "refractive index and optical absorption", "method": {"name": "r²SCAN by independent particles, moved to HSE06's gap, without excitons, local fields, phonons or spin–orbit coupling", "program": "dft", "known_error": "In our tests on 54 crystals with direct gaps over 1.2 eV, it missed the refractive index measured below the gap by 3% on average, while Abbe numbers were about a quarter too high, and absorption near the edge was often only half the measured."}, "notes": ["The onsets share the error of HSE06's gap. In our one test on a compound with trivalent Cu, Ag or Au, the mixed-valent AgO, HSE06's gap was a few tenths of an eV narrower than the measured one, though it often overstates other metals' gaps between d levels.", "Coordinates of k are in the reciprocal axes of the conventional cell.", "The remaining notes are on the crystal's structure and ground state.", "In our tests on oxides and fluorides of Cu or Ag that is beyond divalent, the gap in r²SCAN was typically 45 to 65% narrower than HSE06's, which may itself be too wide."], "caution": "Some of these results are doubtful; see the notes after them.", "values": {"refractive_index_at_long_wavelengths": 3.06, "electronic_permittivity": 9.35, "refractive_index_at_589_nm": 3.89, "refractive_index_at_589_nm_by_polarisation": {"along a": 4.03, "along b": 3.96, "along c": 3.67}, "birefringence_at_long_wavelengths": 0.433, "birefringence_at_589_nm": 0.356, "abbe_number": null, "onset_of_direct_absorption_at_1_per_μm_eV": 2.01, "onset_above_band_gap_eV": 0.25, "onset_of_direct_absorption_at_10_per_μm_eV": 2.29, "direct_absorption_at_589_nm_per_μm": 2.9, "efficiency_of_an_ideal_solar_cell_0.5_μm_thick_by_direct_absorption_percent": 19.2}, "structure": {"cell": {"a": 10.497, "b": 12.904, "c": 3.694}, "sites": [["Ag", "16b", 0.1175, 0.2035, 0], ["O", "8a", 0, 0, 0.0864], ["O", "16b", 0.0173, 0.3323, 0.1198]], "relaxed_in": "r²SCAN", "starting_structure": "a measured one from the Crystallography Open Database"}, "ground_state": {"method": "r²SCAN", "program": "dft", "energy_above_hull_meV_per_atom": 86, "magnetic_order": "none"}, "notes_on_the_results": {"notes": ["Every transition is moved up by 1.08 eV, which makes the least direct gap 1.96 eV, as in HSE06. The band gap in HSE06 is 1.75 eV, and without phonons nothing is absorbed between the two.", "The transition across r²SCAN's least direct gap, at a point near k = (1, 0.67, 0.23), is weak: its Kane energy 2|p|²/m is 0.02 eV, as a mean over polarisations (0.06 along a, 0.00 along b and 0.00 along c). No transition at that point up to 3.0 eV higher has a mean Kane energy of 1 eV.", "Some polarisation reaches 1 per μm at 1.97 eV, and at 2.06 eV all of them do, a spread of 0.09 eV. By axis, it is first reached at 1.97 eV along a, 2.06 eV along b and 2.03 eV along c.", "Up to 9 eV, the mean ε₂, smoothed, has a peak of 19 at 3.6 eV.", "Light of 589 nm lies above the direct gap, so the index there is the real part of a complex one, which we haven't tested and which can change fast with the wavelength. The mean index rises by 0.5572 from 656 to 486 nm, for an Abbe number of 5.2, which doesn't count, since the crystal absorbs at or near those wavelengths.", "Sunlight (AM1.5G) offers 21.0 mA/cm² above the band gap of 1.75 eV, of which a film 500 nm thick on a mirror, with no reflection at its front, absorbs 14.4. With only the radiative loss of a perfect absorber with that gap, a film's efficiency would be 19.2%. That is as uncertain as the absorption near the edge.", "The shift exceeds the gap that it corrects, so the strength of the absorption near the edge is uncertain.", "In hindsight, the test on AgO probably shows no error of HSE06's."]}, "run_times": {"this_property": ["HSE06 single point with band energies (10 atoms, 192 k-points, bands at 5 k-points): 2.1 min on 16 vCPUs (AMD EPYC).", "r²SCAN single point with independent-particle optics, 2 runs (10 atoms, 375 k-points): 20 s (1 k-point for the optics, 14 empty bands) and 2.0 min (29 empty bands) on 4 vCPUs (AMD EPYC).", "Together these used 43 vCPU-minutes."]}}